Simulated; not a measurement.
{"property": "capture of carriers at a defect's level", "host": "Hf₀.₅Zr₀.₅O₂ in hafnia's polar orthorhombic form, with Hf and Zr in alternate (001) planes", "formula": "HfZrO4", "space_group": "Pc", "defect": "F on a site of O next to Mg on a site of Hf", "symbol": "F_O–Mg_Hf", "level": "(0/-1)", "lies_on": "site 2 of O's 4 kinds (2 Hf and 1 Zr at a mean 2.11 Å in the crystal)", "series": ["Capture at the levels of F_O–Mg_Hf in Hf₀.₅Zr₀.₅O₂ in hafnia's polar orthorhombic form, with Hf and Zr in alternate (001) planes", "Capture at the (0/-1) level of F_O in Hf₀.₅Zr₀.₅O₂ in hafnia's polar orthorhombic form, with Hf and Zr in alternate (001) planes, alone and with a neighbouring defect", "Capture at the (0/-1) level of Mg_Hf in Hf₀.₅Zr₀.₅O₂ in hafnia's polar orthorhombic form, with Hf and Zr in alternate (001) planes, alone and with a neighbouring defect"], "method": "Every value is calculated by DFT, and not measured, in our plane-wave PAW DFT code. Each is under its method's name: the screened hybrid HSE06; DD-r²SCAN, which is r²SCAN with a share of 1/ε∞ = 0.205 of unscreened exact exchange; the middle-range hybrid HISS; or plain r²SCAN, whose gap is too narrow. The cell has 144 sites, on r²SCAN's lattice, with one mean-value k-point and smooth cutoffs centred on 510 eV (HSE06 and HISS) and 570 eV (DD-r²SCAN and r²SCAN). Each charge's start came from a search of many sites, shapes and spins in r²SCAN and HSE06, on an earlier build. HSE06 relaxed those starts. To find two states that a downhill path joins, one charge's structure is then given the other charge and relaxed. Each method relaxed both states at those spins, and followed each along the line through the minima, with closed shells kept unpolarised. Lower electronic states were searched for at both minima's structures, and not at the other points. The points take a looser SCF tolerance than the default, which moved a test's energy by under 0.2 meV. Where the carrier leaves its orbital on the defect, the difference of the two curves is extended as a straight line. Levels have Kumagai and Oba's correction (Phys. Rev. B 89, 195205), and count from that method's own band edges. The ions beyond the cell are added, as a second vibration that a point charge displaces, to the relaxation energies, Huang–Rhys factors, light, barriers and cross-sections. Cross-sections follow Alkauskas, Yan and Van de Walle (Phys. Rev. B 90, 075202), on each method's anharmonic curves. All take HSE06's electron–phonon coupling with the bands within 26 meV of the edge, uncorrected for the cell's charge, and a point charge's Sommerfeld factor at HSE06's harmonic mean mass. That analysis is by our own code. There is no spin–orbit coupling, dispersion term, vibrational entropy or narrowing of the gap by vibrations.", "lab_check": {"result": "This kind missed most of the marks that were set before it was compared with measurements. Only its levels passed. The figures are HSE06's, mostly for Si, Ge and GaN, and no gate oxide or silicon nitride was checked.", "levels": "Passed in HSE06 and DD-r²SCAN, and missed in the other two. 55 of 57 were found, and missed by 0.13 eV on average (10% of the gap), and by up to 0.67. DD-r²SCAN's missed by 0.13, HISS's by 0.18 and r²SCAN's by 0.28. Differences within a host missed by 0.14 eV, which is 90% of their mean size, though those over 0.2 eV had the right sign in 93% of pairs. The only three in oxides (Ga₂O₃ and ZnO) were all about 0.4 eV too shallow (34 to 71% of their depth). HSE06's gaps of GaN and AlN are 8% too narrow, and the other hybrids' 5 to 16% too wide. Oxides' gaps may be further off.", "relaxation_energies": "Missed. 20 were too large by 0.17 eV on average (53% of the measured mean), as an offset and not a factor, and the other hybrids' were larger still. In GaN about 0.07 eV of that comes from how the measured ones are defined. Changes within a host were good to 28%, and those over 0.1 eV had the right sign in 96% of pairs. Ten phonon energies were 37% too low, largely as they leave out the ions beyond the cell.", "light": "Missed. All 16 energies were too low, by 0.45 eV on average (17%; DD-r²SCAN's missed by 12% and HISS's by 11%) and by up to 1.3 in ZnO, though changes over 0.2 eV within a host all had the right sign. Ten widths in GaN were within 11% on average, but their order was unreliable.", "cross_sections": "Missed badly. 30 of 44 got a value. The 16 that release under three times their relaxation energy were off by a median factor of 10, and by up to 10⁵. The other 14 were off by a median factor of about 6,000, and by up to 10¹⁰ or more, nearly all too low, as were all 7 at attractive centres.", "barriers": "Missed. The cross-sections' own had a value for only 11, which missed by 0.02 eV on average, or as much as their size. Of the 16 classical barriers on the curves, 8 were under 0.1 eV, and the rest were 0.12 to 2.3 eV. So a high barrier or a small cross-section here doesn't show that the real capture is slow."}, "known_error": "A random sample, of 69 levels of 25 defects, was repeated in HSE06 in a cell about twice as large, at one k-point. In gaps over 2 eV the levels moved by 0.3% of the gap on average, the relaxation energies by 1.5% of their mean and the barriers by 5% of theirs. In narrower gaps those were 1.3%, 7% and 27%, the last mostly in a few cases. Cross-sections typically moved under twofold, but at worst by over 10⁵ (in Ge). By the later, fuller set of those repeats, about one in nine distances between the minima, and one in seven Huang–Rhys factors, moved by 10% or more. Searching 26 crossings in all coordinates changed their barriers by about 20% of their mean, and lowered 5 by over 0.1 eV. In a small cell, VASP's HSE06 repeated 172 sums of the two relaxation energies to 0.3% of their mean in the wider gaps, and to 0.5% in the narrower. In one more it ended in another electronic state, and was 55% higher. A barrier that rests on an extended curve is rough. Searching 61 defects again, with three times the random moves, found a lower state at 7 of their 183 stable charges (4%).", "definitions": "Q is the mass-weighted distance along the straight line from the higher charge's minimum (x = 0) to the lower's (x = 1). A charge's relaxation energy is its energy at the other's structure above its own minimum. Its phonon energy is from the cell's curvature along Q about that minimum, and its Huang–Rhys factor counts the phonons in its relaxation. A barrier on the curves is the least classical energy at which the two states meet, with the carrier at its band's edge. Tunnelling or a crossing off the line can make a real activation energy far lower, and a repulsive centre's field adds to it. Marcus's is (released − λ)²/4λ, for the mean relaxation energy λ, where the two are within twofold. A capture is inverted if it releases more than the final charge's relaxation energy. Light's energies are vertical ones, between the level and that band's edge. They're given where they lie in the gap and both charges keep the carrier on the defect, and don't show that it glows. A width is at half height, for a Gaussian. It takes one vibration along the line for all those in the cell, and so is narrower than they would give wherever soft and stiff ones both take part. A cross-section is for direct capture by many phonons alone, into one final structure, and is the coefficient over √(3kT/m), with the density-of-states mass. It leaves out capture through excited or hydrogen-like states, other vibrations, Auger capture and light, so a real one can be far larger. The carrier is taken to be in its band, though many oxides trap holes by themselves. A host's atom between the sites, with an empty site beside it, has sometimes just swung aside by about 1 Å, with its bonds whole. A small v is a vacancy.", "notes_with_values_in_HSE06_unless_they_name_another_method": ["In this host HSE06 traps a hole with no defect, about 0.35 eV from its band's edge. So a defect binds one only by as much as its level is deeper than that.", "Some of these results are doubtful; see the notes after them."], "band_gap_eV": {"HSE06": 5.62, "DD-r²SCAN": 6.33, "HISS": 6.49, "r²SCAN": 4.47}, "level_above_valence_band_eV": {"HSE06": 0.76, "DD-r²SCAN": 1.18, "HISS": 1.32, "r²SCAN": 0.09}, "distance_between_the_minima_u½Å": {"HSE06": 2.65, "DD-r²SCAN": 2.68, "HISS": 2.74, "r²SCAN": 2.3}, "longest_move_of_an_atom_Å": {"HSE06": 0.17, "DD-r²SCAN": 0.17, "HISS": 0.18, "r²SCAN": 0.14}, "part_of_each_relaxation_energy_from_ions_beyond_the_cell_eV": 0.29, "states": [{"charge": 0, "net_spin_μB": 1, "structure_in_HSE06": "One Mg lies on a 7-fold site of Hf, with 1 F at 2.10 Å and 6 O at 2.11 to 2.38 Å. One F lies on a 3-fold site of O, with 1 Mg at 2.10 Å, 1 Hf at 2.26 Å, 1 Zr at 2.26 Å and 7 O at 2.51 to 2.87 Å. Those two atoms are 2.10 Å apart.", "relaxation_is_a_rough_one_from_an_extended_curve_in": "HSE06, DD-r²SCAN and r²SCAN", "relaxation_energy_eV": {"HSE06": 1.15, "DD-r²SCAN": 1.29, "HISS": 1.45, "r²SCAN": 0.93}, "phonon_energy_meV": {"HSE06": 34, "DD-r²SCAN": 35, "HISS": 36, "r²SCAN": 29}, "Huang_Rhys_factor": {"HSE06": 29.0, "DD-r²SCAN": 32.0, "HISS": 36.0, "r²SCAN": 26.0}}, {"charge": -1, "net_spin_μB": 0, "structure_in_HSE06": "One Mg lies on a 7-fold site of Hf, with 1 F at 2.10 Å and 6 O at 2.11 to 2.53 Å. One F lies on a 3-fold site of O, with 1 Mg at 2.10 Å, 1 Hf at 2.26 Å, 1 Zr at 2.28 Å and 7 O at 2.52 to 2.88 Å. Those two atoms are 2.10 Å apart.", "relaxation_energy_eV": {"HSE06": 1.39, "DD-r²SCAN": 1.45, "HISS": 1.55, "r²SCAN": 1.12}, "phonon_energy_meV": {"HSE06": 38, "DD-r²SCAN": 39, "HISS": 40, "r²SCAN": 38}, "Huang_Rhys_factor": {"HSE06": 32.0, "DD-r²SCAN": 34.0, "HISS": 35.0, "r²SCAN": 26.0}}], "electron_capture": {"reaction": "F_O–Mg_Hf(0) + e⁻ → F_O–Mg_Hf(-1)", "centre": "neutral", "energy_released_eV": {"HSE06": 4.86, "DD-r²SCAN": 5.15, "HISS": 5.17, "r²SCAN": 4.38}, "barrier_on_the_curves_eV": {"DD-r²SCAN": "over 2.5"}, "Marcus's_barrier_eV": {"HSE06": "over 2.5", "DD-r²SCAN": "over 2.5", "HISS": 2.25, "r²SCAN": "over 2.5"}, "emitted_light_eV": {"HSE06": 3.47, "DD-r²SCAN": 3.7, "HISS": 3.62, "r²SCAN": 3.26}, "its_width_at_0_K_eV": {"HSE06": 0.59, "DD-r²SCAN": 0.6, "HISS": 0.61, "r²SCAN": 0.57}, "doubts_on_the_cross_section": "In HSE06 the capture releases over three times its relaxation energy, where one vibration gives far too little, and other routes usually take over.", "direct_multiphonon_cross_section_at_300_K_cm²": {"HSE06": "under 1e-24", "DD-r²SCAN": "under 1e-24", "HISS": "under 1e-24", "r²SCAN": "under 1e-24"}, "in_HSE06": {"coupling_eV_per_u½Å": 0.0046, "coupling_taken_at": "F_O–Mg_Hf(0)", "Sommerfeld_factor_at_300_K": 1.0}}, "hole_capture": {"reaction": "F_O–Mg_Hf(-1) + h⁺ → F_O–Mg_Hf(0)", "centre": "attractive", "energy_released_eV": {"HSE06": 0.76, "DD-r²SCAN": 1.18, "HISS": 1.32, "r²SCAN": 0.09}, "barrier_rests_on_an_extended_curve_in": "HSE06, DD-r²SCAN and r²SCAN", "barrier_on_the_curves_eV": {"HSE06": 0.04, "DD-r²SCAN": 0.0, "HISS": 0.0}, "Marcus's_barrier_eV": {"HSE06": 0.05, "DD-r²SCAN": 0.01, "HISS": 0.01, "r²SCAN": 0.21}, "absorbed_light_that_frees_the_carrier_eV": {"HSE06": 2.15, "DD-r²SCAN": 2.63, "HISS": 2.87, "r²SCAN": 1.2}, "doubts_on_the_cross_section": "A value over 1.7e-14 cm² passes what s-wave scattering allows at 300 K, so it only shows that the capture is very fast.", "direct_multiphonon_cross_section_at_300_K_cm²": {"HSE06": 6.2e-14, "DD-r²SCAN": 2.1e-13, "HISS": 2.1e-13, "r²SCAN": 8.4e-17}, "its_range_among_the_hybrids_in_decades": 0.5, "in_HSE06": {"coupling_eV_per_u½Å": 0.035, "coupling_taken_at": "F_O–Mg_Hf(0)", "Sommerfeld_factor_at_300_K": 9.0, "coefficient_at_300_K_cm³_per_s": 4.6e-07, "cross_section_cm²": {"150 K": 1e-13, "450 K": 4.7e-14}, "its_activation_energy_near_300_K_eV": -0.02}}, "agreement_between_methods": {"the_level_lies": {"in the gap's lower half": "HSE06, DD-r²SCAN, HISS and r²SCAN"}, "the_lower_barrier_on_the_curves_is": {"the hole's": "HSE06, DD-r²SCAN, HISS and r²SCAN"}, "the_electron's_capture_is": {"inverted": "HSE06, DD-r²SCAN, HISS and r²SCAN"}, "the_hole's_capture_is": {"not inverted": "HSE06, DD-r²SCAN, HISS and r²SCAN"}, "range_of_λ_among_the_hybrids_as_percent_of_its_mean": 17}, "atoms_in_HSE06": {"orbital_that_takes_the_carrier": "By Löwdin's projections at x = 0.5 and one k-point, which can make like atoms differ, it has 65% on O5 (mostly p) and 10% on O10 (mostly p), and 4% on the half of the atoms that is furthest from the defect.", "bonds_and_near_distances_that_change_most_Å_from_0_to_-1": ["Zr3–O5 2.141 → 1.971", "Zr2–O5 2.252 → 2.092", "O6–Mg1 2.381 → 2.531", "Zr3–O11 2.144 → 2.280", "O10–Zr4 2.258 → 2.153", "O2–Mg1 2.119 → 2.215"], "columns": "atom | place at x = 0, in Å from the defect's middle | move to x = 1, in Å | moments at x = 0 and 1, in μB | Bader charges likewise", "nearest_atoms": ["Mg1 | 0.48 -0.86 0.36 | 0.03 0.07 0.13 | 0.01 0.00 | 1.78 1.78", "F1 | -0.48 0.86 -0.36 | 0.01 0.00 0.02 | 0.00 0.00 | -0.85 -0.85", "O1 | -0.96 -1.73 1.62 | -0.04 -0.03 -0.01 | 0.02 0.00 | -1.41 -1.41", "O2 | 1.50 -2.19 -0.93 | -0.01 0.01 0.01 | 0.00 0.00 | -1.43 -1.42", "O3 | 2.10 0.29 -0.43 | 0.02 0.00 0.03 | 0.01 0.00 | -1.39 -1.40", "O4 | 1.68 -2.12 1.67 | -0.01 -0.03 0.00 | 0.01 0.00 | -1.40 -1.41", "O5 | 0.96 0.31 2.16 | -0.01 -0.05 0.11 | 0.77 0.00 | -0.88 -1.39", "Zr1 | 0.11 1.96 -2.25 | -0.01 0.01 0.00 | 0.00 0.00 | 2.75 2.74", "Hf1 | -2.31 1.96 0.39 | 0.00 0.00 0.01 | 0.00 0.00 | 2.79 2.78", "O6 | -1.24 -1.81 -0.97 | -0.02 -0.01 -0.01 | 0.00 0.00 | -1.38 -1.37", "O7 | -1.20 3.21 -0.90 | -0.01 0.00 -0.01 | 0.00 0.00 | -1.39 -1.39", "O8 | -3.10 0.27 -0.37 | 0.00 0.00 0.00 | 0.00 0.00 | -1.38 -1.38", "O9 | -1.65 0.95 2.15 | -0.06 0.00 0.01 | 0.03 0.00 | -1.35 -1.36", "Zr2 | 2.74 -0.83 2.93 | -0.07 0.08 -0.03 | 0.00 0.00 | 2.73 2.73", "Zr3 | 0.00 2.06 2.94 | 0.07 -0.15 -0.03 | 0.00 0.00 | 2.73 2.72", "O10 | 3.45 0.90 2.14 | 0.12 0.03 0.01 | 0.09 0.00 | -1.33 -1.37", "O11 | -1.21 3.32 4.18 | 0.01 -0.01 0.00 | 0.00 0.00 | -1.39 -1.39", "Zr4 | 5.31 1.94 2.89 | 0.01 0.00 -0.01 | 0.00 0.00 | 2.74 2.74"]}, "curves_in_HSE06": {"columns": "x | Q in u½Å | the cell's energy in eV above its own minimum, of F_O–Mg_Hf(0) | of F_O–Mg_Hf(-1). Brackets mark a point that the curve leaves out, as one charge's electrons are changing their state there or before it, and a dash one that wasn't obtained.", "points": ["-1.66 | -4.39 | 2.600 | 6.849", "-1.22 | -3.22 | 1.399 | 4.902", "-0.79 | -2.10 | 0.599 | 3.320", "-0.39 | -1.02 | 0.143 | 2.052", "0.00 | 0.00 | 0.000 | 1.104", "0.25 | 0.66 | 0.059 | 0.636", "0.50 | 1.32 | 0.230 | 0.290", "0.75 | 1.98 | 0.494 | 0.074", "1.00 | 2.65 | (0.727) | 0.000", "1.35 | 3.56 | (0.867) | 0.151", "1.68 | 4.45 | (1.304) | 0.614", "2.02 | 5.34 | – | 1.416", "2.36 | 6.23 | – | 2.618"]}, "host_crystal": {"primitive_cell_Å": ["0.0000 5.0511 0.0000", "-0.0077 0.0000 5.0781", "5.2654 0.0000 -0.0080"], "supercell_matrix": [[-2, 1, -1], [1, -2, -1], [-1, -2, 1]], "nearest_image_Å": 12.5, "means_over_directions_in_r²SCAN": {"optical_permittivity": 4.88, "static_permittivity": 23.6, "mean_longitudinal_optical_phonon_meV": 83}, "masses_of_one_band_and_valley_in_HSE06": {"electron": {"density_of_states": 1.8, "harmonic_mean": 1.8}, "hole": {"density_of_states": 2.5, "harmonic_mean": 1.7}}}, "notes_on_the_results": {"notes_with_values_in_HSE06_unless_they_name_another_method": ["This F_O–Mg_Hf(0) lies 0.04 eV above the lowest that was found at that charge, which lies on site 1 of O's 4 kinds (1 Hf and 2 Zr at a mean 2.11 Å in the crystal). The level between the two charges' lowest states, which needs a change of site, is at 0.81 eV from the valence band's edge.", "F_O–Mg_Hf(0) is never the lowest charge (a negative U), by at least 0.46 eV: +1 and -1 are equal at 1.27 eV from the valence band's edge, though their lowest states and its own aren't all on one kind of site.", "When the lowest F_O–Mg_Hf(0) was given an electron, it relaxed to a state 0.16 eV above the lowest F_O–Mg_Hf(-1), which lies on site 2 of O's 4 kinds (2 Hf and 1 Zr at a mean 2.11 Å in the crystal)."]}, "run_times": ["HSE06 relaxation and search for lower electronic states in our DFT code, 4 runs (144 atoms): 34 to 70 s each on one H100.", "HSE06 in our DFT code: both charges' relaxations, the points of both curves, and the searches for lower electronic states (144 atoms): 323 s on one H100.", "HSE06 relaxation of the perfect supercell, and band edges in the primitive cell, in our DFT code (144 atoms): 24 s on one H200.", "HSE06 electron–phonon couplings with the band edges in our DFT code (144 atoms): 109 s on one H100.", "DD-r²SCAN in our DFT code: both charges' relaxations, the points of both curves, and the searches for lower electronic states (144 atoms): 325 s on one H100.", "DD-r²SCAN relaxation of the perfect supercell, and band edges in the primitive cell, in our DFT code (144 atoms): 31 s on one H200.", "HISS in our DFT code: both charges' relaxations, the points of both curves, and the searches for lower electronic states (144 atoms): 336 s on one H100.", "HISS relaxation of the perfect supercell, and band edges in the primitive cell, in our DFT code (144 atoms): 34 s on one H200.", "r²SCAN in our DFT code: both charges' relaxations, the points of both curves, and the searches for lower electronic states (144 atoms): 1,229 s on 32 vCPUs (Intel Xeon 6975P-C).", "r²SCAN relaxation of the perfect supercell, and band edges in the primitive cell, in our DFT code (144 atoms): 30 s on 32 vCPUs (AMD EPYC)."]}